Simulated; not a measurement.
{"formula": "HfPdSb", "space_group": "Pnma", "property": "optical response and colour of a metal", "method": {"name": "r²SCAN", "program": "dft", "known_error": "In our tests on 21 metals, its reflectance near 633 nm missed the measured one by 4 percentage points in the median, but by 19 to 28 in copper, TiN and AuAl₂, and in an earlier test by 38 in VN."}, "notes": ["The spectrum is that of independent particles, without local fields or spin–orbit coupling. The free electrons' damping isn't calculated, but taken as 0.1 eV. The transitions between bands are smeared by 0.1 eV, and their lifetimes, which would smooth peaks and dips, are left out.", "A reflectance is a flat surface's at normal incidence, and the colour is that of its mirror reflection in daylight. They and ε are means over polarisations. The film is free-standing and has that mean ε, and the sunlight is AM1.5G. The sphere is far smaller than the wavelength, and a value for a range is a mean over photon energy. The dip is the lowest clear local minimum from 390 to 750 nm, and its place is only rough.", "The lowest plasmon is taken as the first energy at which ε₁ rises through zero with an ε₂ under 2, or under 5 if that zero is sharp. The strongest peak of energy loss can lie far higher. Over 8 eV ε₁ often grazes zero, so the plasmon can be many eV wide, and another zero could have counted. Its energy hasn't been tested against measurement."], "structure": {"cell": {"a": 6.642, "b": 4.393, "c": 7.951}, "sites": [["Hf", "4c", 0.0166, 0.25, 0.2078], ["Pd", "4c", 0.1662, 0.25, 0.5754], ["Sb", "4c", 0.2578, 0.25, 0.9]], "relaxed_in": "r²SCAN", "starting_structure": "a calculated one from the Materials Cloud three-dimensional crystals database, as copied in the data set Massive Atomic Diversity"}, "values": {"unscreened_plasma_energy_of_free_electrons_eV": 2.64, "least_unscreened_plasma_energy_over_polarisations_eV": 2.1, "polarisation_of_plasmon_and_onset": "along a", "lowest_plasmon_eV": 17.77, "interband_onset_eV": null, "reflectance_percent": {"450 nm": 44, "550 nm": 47, "633 nm": 48, "650 nm": 49}, "permittivity_at_633_nm": {"ε1": 4.9, "ε2": 18}, "dip_in_reflectance": {"wavelength_nm": 440, "reflectance_percent": 44}, "interband_ε2": {"0.5 eV": 43, "0.75 eV": 27, "1 eV": 26, "1.25 eV": 23, "1.5 eV": 20, "2 eV": 18, "3 eV": 16, "5 eV": 8.8}, "colour_CIELAB": {"L*": 74, "a*": 1, "b*": 2, "C*": 2}, "sunlight_absorbed_by_an_opaque_piece_percent": 50, "daylight_through_a_10_nm_film_percent": 27, "width_of_hyperbolic_range_eV": 0.0, "absorption_of_a_small_sphere_in_water_um2_per_um3": {"400 to 700 nm": 13, "700 to 1350 nm": 5.2}, "mean_interband_ε2_from_800_to_2500_nm": 26}, "ground_state": {"method": "r²SCAN", "program": "dft", "energy_above_hull_meV_per_atom": 117, "magnetic_order": "none"}, "notes_on_the_results": {"notes": ["The free electrons' plasma energy is 2.64 eV (3.1 along a, 2.1 along b and 2.6 along c). The plasmon is given for light polarised along a, where the crystal conducts best. That polarisation's ε₁ first rises through zero at 0.72 eV, but with an ε₂ of 29 that is too damped to count as a plasmon. The lowest zero that is sharp, or has little loss, is the plasmon at 17.77 eV.", "For light polarised along a, the ε₂ of the transitions between bands is already over 1 at 0.3 eV, the lowest energy that is looked at, so no onset is given. A clear window, in which it stays under 1 just above the plasmon, is looked for only where the plasmon lies under 5 eV.", "At 633 nm, depending on the polarisation, it reflects 52% along a, 49% along b and 44% along c, a contrast of 8 points.", "The absorption of a small sphere of it in water has no strong, clear peak between 0.5 and 5 eV, but rises to 51 μm² per μm³ by 5 eV. The sphere's plasmon needs ε₁ near −3.5 and a small ε₂.", "From 4.49 eV to 5.18 eV, ε₁ is negative for one polarisation and positive for another, and that is the widest of several such stretches. But to count as hyperbolic it has to be larger in size than ε₂ in both, and no such range is 0.05 eV wide. Within that stretch it comes nearest at 4.80 eV, where ε is 0.31 + 8.7i along a, 1.4 + 8.8i along b and −1.5 + 9.8i along c."]}, "run_times": {"this_property": ["r²SCAN single point with independent-particle optics (12 atoms, 280 k-points, 108 empty bands): 59 min on 4 vCPUs (AMD EPYC)."]}}